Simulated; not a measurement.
{"formula": "C18H12AuS12", "space_group": "P-1", "property": "magnetic moments under pressure", "method": {"name": "r²SCAN+rVV10, from cells of slightly less and more volume with the shape and atoms relaxed, at 0 K", "program": "dft", "known_error": "In our tests of r²SCAN on three strongly magnetic metals, the net moment's fall with pressure was within 12% of the measured one in two of them, but three times too small in YFe₂, and in 29 crystals whose d ln m/d ln V was 1 or more, another meta-GGA found no magnetic order in half, and typically differed by a factor of two in the rest."}, "notes": ["Its molecules, chains or layers are only weakly bound to one another, so the modulus, and any slope per GPa, is rough.", "The values leave out spin–orbit coupling.", "The remaining notes are on the crystal's structure and ground state.", "Without a U, r²SCAN+rVV10 can turn an insulating salt or complex with moments into a metal."], "caution": "The crystal's structure or ground state is in some doubt; see the notes after the results.", "values": {"log_moment_slope_with_log_volume": null, "hydrostatic_bulk_modulus_GPa": 15.8}, "structure": {"cell": {"a": 6.363, "b": 7.296, "c": 12.103, "alpha": 89.47, "beta": 83.35, "gamma": 76.66}, "sites": [["Au", "1a", 0, 0, 0], ["C", "2i", 0.107, 0.8848, 0.7442], ["C", "2i", 0.107, 0.4168, 0.8142], ["C", "2i", 0.2348, 0.4558, 0.9102], ["C", "2i", 0.2812, 0.3673, 0.7185], ["C", "2i", 0.3076, 0.8861, 0.7733], ["C", "2i", 0.3707, 0.7844, 0.566], ["C", "2i", 0.4608, 0.7259, 0.4602], ["C", "2i", 0.4794, 0.4217, 0.8642], ["C", "2i", 0.4798, 0.369, 0.7456], ["H", "2i", 0.0269, 0.3002, 0.8329], ["H", "2i", 0.0199, 0.4599, 0.2027], ["H", "2i", 0.1741, 0.6009, 0.9408], ["H", "2i", 0.2135, 0.3632, 0.9799], ["H", "2i", 0.4193, 0.6913, 0.0923], ["H", "2i", 0.4572, 0.4519, 0.128], ["S", "2i", 0.0933, 0.825, 0.6069], ["S", "2i", 0.1328, 0.0593, 0.1669], ["S", "2i", 0.261, 0.3089, 0.5825], ["S", "2i", 0.3035, 0.6879, 0.3577], ["S", "2i", 0.3568, 0.9421, 0.905], ["S", "2i", 0.4746, 0.1734, 0.3316]], "relaxed_in": "r²SCAN+rVV10", "starting_structure": "a measured one from the Crystallography Open Database"}, "ground_state": {"method": "r²SCAN+rVV10", "program": "dft", "energy_above_hull_meV_per_atom": 200, "magnetic_order": "ferromagnetic", "kind_of_order_is_decided_in_this_method": false}, "notes_on_the_results": {"notes": ["With 2% less and more volume (steps of 0.02 in ln V), and the shape and atoms relaxed, in the same magnetic order, the pressure changes by +0.34 and −0.29 GPa, which is a bulk modulus of 15.8 GPa. Each 1% of volume changes a by 0.45%, b by 0.43% and c by 0.17%, and the angles too.", "The moments are too weak for a slope, at 0.009 μB per atom. From the squeezed cell to the stretched one, the integral of the spin density's size is 0.010, 0.009 and 0.009 μB per atom.", "The remaining notes are on the crystal's structure and ground state.", "The magnetic order is undecided, since no order with opposed spins was tried. DFT often gives a metal weak moments that the real one lacks, so this one's may not be real.", "The ground state's Fermi level lies about 0.5 eV below a gap of about 1.1 eV, with 3 holes between them for every 43 atoms."]}, "run_times": {"this_property": ["r²SCAN+rVV10 relaxation in a fixed cell, 11 runs (43 atoms, 168 k-points, spin-polarised): from 3.6 min (4 steps) to 10 min (7 steps) on 16 vCPUs (Intel Xeon), summing to 78 min."]}}